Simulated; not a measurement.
{"formula": "Rb3Co(CN)6", "space_group": "P2_1/c", "property": "phonon spectrum", "method": {"name": "harmonic phonons by finite displacements in r²SCAN", "program": "The DFT code for the forces and phonopy 4.13 for the interpolation, with our own scripts for the force constants and sums", "known_error": "In our tests of r²SCAN on insulators without moments, the highest optical frequency at Γ, without any longitudinal shift, was typically 1.3% from the measured one (91 crystals) and the entropy at 298 K 1.2% (62), with nine in ten within about 6 and 4%, but one soft polar mode was 30% too low."}, "notes": ["The force constants are from frozen waves at 8 distinct wavevectors, on a superlattice that is at least 14 Å across.", "The LO–TO splitting is from Born charges and ε∞ found by perturbation theory with r²SCAN.", "The sums over the modes are given whether or not the crystal survives to each temperature, and leave out anharmonicity and thermal expansion.", "An instability between the calculated wavevectors could be missed, as could a weak one to a uniform strain.", "The Debye temperature is that of a Debye spectrum with the same mean frequency, and can lie far from the usual one, which rests on the sound waves.", "The dispersion's lines are in the reciprocal axes of the conventional cell, and run from Γ up to the wave that doubles the primitive cell. A point with * is interpolated, which is least sure for the lowest branches, and can make a real mode imaginary. At ζ = 0 the longitudinal modes have their shift for that direction. Only the lowest and the highest modes are listed, and … stands for the rest.", "Wavevectors q are in the reciprocal axes of the conventional cell.", "The remaining notes are on the crystal's structure and ground state.", "The gap in r²SCAN is typically 20 to 30% too narrow, by our tests.", "r²SCAN puts the magnetic metals Cr, Fe and Co too low in energy beside many of their compounds, so this crystal's energy above the hull may be too high."], "caution": "Some of these results are doubtful; see the notes after them.", "structure": {"cell": {"a": 7.242, "b": 10.615, "c": 8.688, "beta": 108.04}, "sites": [["Rb", "2a", 0, 0, 0], ["Rb", "4e", 0.4986, 0.2281, 0.1269], ["Co", "2c", 0, 0, 0.5], ["C", "4e", 0.1163, 0.6592, 0.0228], ["C", "4e", 0.1738, 0.0556, 0.3925], ["C", "4e", 0.181, 0.0463, 0.6983], ["N", "4e", 0.1952, 0.7439, 0.5406], ["N", "4e", 0.2811, 0.0895, 0.3254], ["N", "4e", 0.2936, 0.0731, 0.8219]], "relaxed_in": "r²SCAN", "starting_structure": "a calculated one from the Materials Cloud three-dimensional crystals database, as copied in the data set Massive Atomic Diversity"}, "values": {"has_imaginary_modes": null, "highest_frequency_cm-1": 2206, "optical_frequencies_at_gamma_cm-1": [38, 41, 42, 43, 44, 48, 53, 54, 56, 61, 66, 66, 67, 68, 81, 82, 87, 90, 94, 95, 97, 99, 101, 106, 108, 110, 118, 121, 122, 131, 137, 142, 147, 149, 153, 153, 155, 159, 160, 164, 167, 178, 183, 187, 193, 347, 348, 353, 353, 363, 363, 415, 415, 417, 418, 426, 426, 427, 427, 429, 430, 432, 432, 460, 461, 472, 473, 475, 475, 506, 507, 509, 509, 520, 520, 583, 584, 588, 589, 590, 590, 2166, 2166, 2170, 2170, 2170, 2173, 2178, 2180, 2181, 2184, 2206, 2206], "frequencies_at_zone_boundary_cm-1": {"q = (1/2, 0, 0)": [14, 36, 40, 41, 42, 42, 44, 46, 47, 49, 55, 57, 58, 60, 63, 68, 72, 74, 83, 85, 85, 90, 94, 94, 95, 101, 103, 103, 106, 118, 120, 124, 135, 142, 145, 148, 151, 153, 155, 157, 158, 162, 165, 173, 180, 188, 192, 194, 347, 348, 352, 352, 363, 363, 415, 415, 418, 418, 426, 426, 427, 428, 429, 430, 432, 435, 461, 461, 472, 472, 475, 475, 506, 506, 509, 509, 520, 520, 583, 584, 588, 589, 590, 590, 2166, 2167, 2170, 2171, 2171, 2174, 2178, 2180, 2183, 2183, 2206, 2206], "q = (0, 1/2, 0)": [24, 24, 25, 25, 37, 37, 45, 45, 56, 56, 59, 59, 64, 64, 65, 65, 80, 80, 84, 84, 89, 89, 96, 96, 100, 100, 110, 110, 114, 114, 123, 123, 140, 140, 142, 142, 152, 152, 154, 154, 160, 160, 164, 164, 181, 181, 192, 192, 347, 347, 352, 352, 363, 363, 415, 415, 418, 418, 426, 426, 427, 427, 430, 430, 433, 433, 461, 461, 472, 472, 475, 475, 507, 507, 509, 509, 520, 520, 584, 584, 589, 589, 590, 590, 2166, 2166, 2170, 2170, 2174, 2174, 2179, 2179, 2183, 2183, 2206, 2206], "q = (1/2, 0, 1/2)": [28, 28, 38, 38, 42, 42, 44, 44, 45, 45, 57, 57, 64, 64, 72, 72, 74, 74, 82, 82, 89, 89, 91, 91, 96, 96, 102, 102, 115, 115, 125, 125, 139, 139, 147, 147, 152, 152, 153, 153, 158, 158, 169, 169, 182, 182, 191, 191, 348, 348, 352, 352, 363, 363, 415, 415, 417, 417, 426, 426, 428, 428, 430, 430, 432, 432, 461, 461, 472, 472, 475, 475, 506, 506, 509, 509, 519, 519, 584, 584, 589, 589, 590, 590, 2167, 2167, 2171, 2171, 2172, 2172, 2180, 2180, 2183, 2183, 2206, 2206], "q = (1/2, 1/2, 1/2)": [30, 30, 38, 38, 41, 41, 42, 42, 50, 50, 56, 56, 66, 66, 72, 72, 74, 74, 85, 85, 86, 86, 91, 91, 92, 92, 108, 108, 110, 110, 126, 126, 141, 141, 148, 148, 150, 150, 154, 154, 160, 160, 167, 167, 180, 180, 192, 192, 348, 348, 352, 352, 363, 363, 415, 415, 417, 417, 426, 426, 427, 427, 430, 430, 433, 433, 461, 461, 473, 473, 475, 475, 506, 506, 509, 509, 519, 519, 584, 584, 589, 589, 591, 591, 2166, 2166, 2171, 2171, 2173, 2173, 2179, 2179, 2183, 2183, 2206, 2206], "q = (1/2, 1/2, 0)": [30, 30, 34, 34, 42, 42, 45, 45, 50, 50, 54, 54, 60, 60, 67, 67, 81, 81, 84, 84, 88, 88, 92, 92, 96, 96, 100, 100, 115, 115, 121, 121, 141, 141, 146, 146, 154, 154, 156, 156, 159, 159, 166, 166, 182, 182, 194, 194, 347, 347, 351, 351, 363, 363, 415, 415, 417, 417, 426, 426, 427, 427, 430, 430, 433, 433, 461, 461, 472, 472, 475, 475, 506, 506, 509, 509, 520, 520, 584, 584, 589, 589, 590, 590, 2167, 2167, 2171, 2171, 2172, 2172, 2179, 2179, 2183, 2183, 2206, 2206], "q = (0, 0, 1/2)": [31, 31, 35, 35, 40, 40, 48, 48, 53, 53, 62, 62, 64, 64, 68, 68, 72, 72, 81, 81, 88, 88, 91, 91, 98, 98, 103, 103, 121, 121, 129, 129, 137, 137, 144, 144, 146, 146, 157, 157, 163, 163, 171, 171, 179, 179, 188, 188, 347, 347, 352, 352, 364, 364, 416, 416, 418, 418, 426, 426, 429, 429, 430, 430, 432, 432, 461, 461, 472, 472, 475, 475, 507, 507, 509, 509, 520, 520, 583, 583, 588, 588, 591, 591, 2168, 2168, 2171, 2171, 2172, 2172, 2179, 2179, 2182, 2182, 2206, 2206], "q = (0, 1/2, 1/2)": [33, 33, 38, 38, 43, 43, 46, 46, 51, 51, 62, 62, 63, 63, 72, 72, 75, 75, 82, 82, 86, 86, 89, 89, 94, 94, 107, 107, 116, 116, 129, 129, 140, 140, 144, 144, 149, 149, 154, 154, 162, 162, 167, 167, 182, 182, 190, 190, 347, 347, 352, 352, 364, 364, 416, 416, 418, 418, 426, 426, 428, 428, 430, 430, 433, 433, 461, 461, 472, 472, 475, 475, 507, 507, 509, 509, 520, 520, 583, 583, 588, 588, 591, 591, 2167, 2167, 2170, 2170, 2174, 2174, 2179, 2179, 2182, 2182, 2206, 2206]}, "dispersion_cm-1": {"(ζ, 0, 0)": {"ζ = 0": [0, 0, 0, 38, 41, 42, 43, 44, 49, 53, 54, 56, 61, 66, 67, 67, 70, "…", 2180, 2181, 2184, 2206, 2206], "ζ = 1/4*": [14, 24, 34, 35, 43, 43, 44, 45, 46, 53, 55, 57, 60, 60, 62, "…", 2180, 2182, 2183, 2206, 2206], "ζ = 1/2": [14, 36, 40, 41, 42, 42, 44, 46, 47, 49, 55, 57, 58, 60, 63, "…", 2178, 2180, 2183, 2183, 2206, 2206]}, "(0, ζ, 0)": {"ζ = 0": [0, 0, 0, 41, 42, 42, 43, 48, 48, 53, 56, 57, 63, 66, 66, 67, 68, 81, "…", 2180, 2181, 2184, 2206, 2206], "ζ = 1/4*": [10, 12, 24, 34, 36, 41, 43, 46, 53, 55, 58, 58, 62, 65, 66, "…", 2180, 2182, 2183, 2206, 2206], "ζ = 1/2": [24, 24, 25, 25, 37, 37, 45, 45, 56, 56, 59, 59, 64, 64, 65, 65, 80, 80, 84, 84, 89, 89, 96, 96, 100, 100, 110, 110, 114, 114, "…", 2170, 2170, 2174, 2174, 2179, 2179, 2183, 2183, 2206, 2206]}, "(0, 0, ζ)": {"ζ = 0": [0, 0, 0, 38, 41, 42, 43, 44, 48, 53, 54, 56, 61, 66, 66, 67, 69, "…", 2180, 2181, 2184, 2206, 2206], "ζ = 1/4*": [16, 19, 36, 37, 41, 43, 43, 45, 52, 54, 57, 60, 60, 61, 67, 68, "…", 2180, 2182, 2183, 2206, 2206], "ζ = 1/2": [31, 31, 35, 35, 40, 40, 48, 48, 53, 53, 62, 62, 64, 64, 68, 68, 72, 72, 81, 81, 88, 88, 91, 91, 98, 98, 103, 103, 121, 121, "…", 2171, 2171, 2172, 2172, 2179, 2179, 2182, 2182, 2206, 2206]}}, "density_of_states": {"bin_width_cm-1": 200, "percent_of_modes": [50, 6, 31, 0, 0, 0, 0, 0, 0, 0, 10, 2]}, "mean_frequency_cm-1": 497, "mean_frequency_by_element_cm-1": {"Rb": 69, "Co": 337, "C": 731, "N": 504}, "debye_temperature_of_the_mean_frequency_K": 953, "widest_gap_cm-1": 1575, "branch_groups": [{"branches": 48, "range_cm-1": [0, 200], "kinetic_energy_percent": {"N": 45, "Rb": 37, "C": 11}}, {"branches": 4, "range_cm-1": [347, 353], "kinetic_energy_percent": {"C": 71, "N": 29}}, {"branches": 2, "range_cm-1": [363, 364], "kinetic_energy_percent": {"C": 76, "N": 24}}, {"branches": 4, "range_cm-1": [415, 418], "kinetic_energy_percent": {"N": 57, "C": 43}}, {"branches": 8, "range_cm-1": [425, 435], "kinetic_energy_percent": {"C": 49, "N": 40, "Co": 11}}, {"branches": 2, "range_cm-1": [460, 461], "kinetic_energy_percent": {"C": 87, "N": 13}}, {"branches": 4, "range_cm-1": [472, 475], "kinetic_energy_percent": {"C": 87, "N": 13}}, {"branches": 4, "range_cm-1": [506, 509], "kinetic_energy_percent": {"C": 90, "N": 10}}, {"branches": 2, "range_cm-1": [519, 520], "kinetic_energy_percent": {"C": 91}}, {"branches": 6, "range_cm-1": [583, 591], "kinetic_energy_percent": {"C": 51, "Co": 40}}, {"branches": 10, "range_cm-1": [2166, 2184], "kinetic_energy_percent": {"C": 56, "N": 44}}, {"branches": 2, "range_cm-1": [2206, 2206], "kinetic_energy_percent": {"C": 57, "N": 43}}], "zero_point_energy_meV_per_atom": 92.4, "vibrational_free_energy_meV_per_atom": {"50 K": 92, "100 K": 87, "200 K": 71, "298 K": 47, "600 K": -61, "1000 K": -255}, "vibrational_entropy_J_per_K_mol_atoms": {"50 K": 4.6, "100 K": 10.7, "200 K": 20.0, "298 K": 26.8, "600 K": 40.8, "1000 K": 52.1}, "isochoric_heat_capacity_J_per_K_mol_atoms": {"50 K": 6.7, "100 K": 10.9, "200 K": 15.9, "298 K": 18.5, "600 K": 21.3, "1000 K": 22.9}, "isochoric_specific_heat_at_298_K_J_per_g_K": 0.626, "mean_on_site_force_constant_N_per_m": {"Rb": 30, "Co": 588, "C": 736, "N": 618}, "rms_displacement_along_one_axis_at_298_K_Å": null, "rms_displacement_along_one_axis_at_0_K_Å": null, "rms_displacement_by_axis_at_298_K_Å": null}, "ground_state": {"method": "r²SCAN", "program": "dft", "energy_above_hull_meV_per_atom": 38, "magnetic_order": "none"}, "notes_on_the_results": {"notes": ["The optical frequencies at Γ are without the shift of the longitudinal modes, which takes none above the highest.", "The zone's boundary is listed only where a wave doubles the cell. The softest mode there has 63% of its kinetic energy on Rb, 17% on N and 12% on C, and moves the atoms mostly along b.", "A mode at Γ or on the zone's boundary is too soft, beside the calculation's noise, to be sure of its frequency or that it's real, so the displacements are unsettled and may be far off, and the sums at 50 to 200 K are less sure than the rest."]}, "run_times": {"this_property": ["r²SCAN single point, 226 runs: from 10 s (32 atoms, 32 k-points) to 64 s (64 atoms, 16 k-points) on 16 vCPUs (AMD EPYC), summing to 97 min.", "r²SCAN DFPT permittivity and Born charges with their ground state (32 atoms, 20 k-points, further k-points of its own for the field's response): 26 s on 16 vCPUs (AMD EPYC).", "phonopy, phonon spectrum and thermal properties from given force constants (32 atoms): 7 s on 4 vCPUs (AMD EPYC).", "phonopy, phonon density of states from given force constants (32 atoms): 5 s on 4 vCPUs (AMD EPYC).", "phonopy, phonon dispersion from given force constants (32 atoms): 3 s on 4 vCPUs (AMD EPYC).", "Together these used 26 vCPU-hours."]}}